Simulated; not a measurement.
{"film": "amorphous Ga–Zn oxide (Ga:Zn = 1:1)", "defect": "an oxygen vacancy", "series": "Oxygen vacancies in amorphous Ga–Zn oxide (Ga:Zn = 1:1), from site to site", "method": "Plane-wave PAW DFT in our DFT code, at the one k-point (¼, ¼, ¼) and at the film's own fixed lattice. r²SCAN found the structures, with the middle of a smooth cutoff at 330 eV in the searches and then at 540 eV. HSE06, DD-PBE0 and HISS are single points at those structures, at 510 eV. DD-PBE0 has 1/ε∞ = 0.306 of exact exchange, by the film's calculated ε∞, and HISS is a double range-separated hybrid. An even number of electrons was relaxed without spin, and then tested for a lower magnetic state in r²SCAN, but in the hybrids only at saddles with a narrow gap. \"HSE06, relaxed\" is no single point, but has each structure converged again in HSE06. At each charge DFT relaxed starting structures about the site, and for a full shell that stayed there a learned potential proposed more. The lowest form at the site was taken, which needn't be the lowest in the cell. Where hops were searched, it then settled, step by step, into any lower minimum that it reaches with its electrons kept, either over less than 0.2 eV or, if that minimum is no hop away, by a way no higher than its lowest hop. Values are for the settled form unless they say otherwise. A vacancy lies at that O site of the perfect film which is left over when all O are matched to those by the least movement, so it can move while trapped electrons stay on some of the same metals. An ionised one often settles at another site, and its main level then includes that move. Annealing, which wasn't done, would let an ionised one find lower sites and the glass close up further about it, and so raise its levels. A formation energy has the Fermi level at the conduction edge, counts O from ½O₂ and H from ½H₂ at rest, and has Kumagai and Oba's correction for a charge's images. A level (q/q′) is the Fermi level at which those charges tie. Levels are counted from the same method's conduction edge in the perfect cell, with its atoms at rest, so a negative one is in the gap and a positive one in the band. That edge is at Γ, from a 2×2×2 mesh. Electrons that spread over more than a quarter of the atoms are the band's, and give no value. Atoms' shares and charges, lengths and harmonic wavenumbers are r²SCAN's. A free energy adds the ideal gas and three modes for each atom that comes or goes, and no other change in the film's vibrations or edges. To see whether the glass itself had relaxed, each full shell's form was undone, with any missing O put back in the best of up to 25 holes. A form one hop away wasn't, and may include such a gain. It's the end of one of the lowest few hops, and others may end lower. In, Ga and Zn count as bonded to O within 2.65, 2.35 and 2.5 Å, and to H within 2.45, 2.2 and 2.25. A bond to O is broken or made if it passes that by 0.15 Å on both sides. Coordinates are in Å from the O, the vacant site, the H or the middle of two H.", "film's_making": "The film is modelled by 8 cubic, periodic and stoichiometric cells of 162 atoms, with no surface and no hydrogen of their own. A learned potential cooled each from a melt, at 10 K/ps from 1,900 to 700 K, at no pressure. r²SCAN relaxed the cells to zero pressure, though a cube keeps a shear stress of about 1 GPa, and aged them: it put a vacancy (neutral, and +2) or a proton at each O, or a hydride beside each metal atom, relaxed, undid that and relaxed again, and kept any form that was over 0.04 eV lower with no O–O or metal–metal bond. A wider search can still find lower ones. A sputtered or ALD film isn't made so, and its structure may differ.", "known_errors": "At 34 sites r²SCAN's search was repeated with twice the effort and another seed. Of their 60 forms, 49 kept their energy within 0.05 eV. Seven came out lower, by up to 0.4 eV (about 30% of r²SCAN's gap), and four higher, by up to 0.75. Forms in five compositions were relaxed again in cells eight times as large, in r²SCAN at the lower cutoff and with no new search. Some bare vacancies then gave their electrons to the band, and fell by 0.4 to 1.5 eV (30% of r²SCAN's gap or more), so the small cell can hold forms that a film wouldn't. They were all three neutral ones whose filled level lay within 0.3 eV of the conduction edge, three of 13 from there to 0.7, and seven of nine at +1 within 0.6, but none of 13 deeper forms. With electrons kept at the defect, 39 levels moved by 0.05 eV (root mean square; 4% of that gap), and 81 formation energies by 0.06, but 20 others, in which more than five atoms move over 0.5 Å, by 0.18 (15%). At the same structures, 16 r²SCAN levels differed in VASP by 0.04 eV, and 40 formation energies by 0.07 (root mean squares; 3 and 5% of the gap). From each method's conduction edge, 29 levels lay on average 0.57 eV higher in r²SCAN than in the RPA with G₀W₀'s edge, and 0.40 higher in HSE06 (19 and 14% of G₀W₀'s gap). DD-PBE0's and HISS's differed from the RPA's by 2 and 5% of it (root mean squares), though their gaps are 17% wider. Where the ionised vacancy barely stays at its site, how far it settles depends on the search. ", "lab_check": "We found no measured thermodynamic level or formation energy of this defect in an amorphous film, so those and their trends with composition are unchecked. In crystalline ZnO, each method makes the vacancy deep, with no stable +1 charge, as is observed. Its filled level's depth there was 32% (1.0 eV) less than its absorption peak's energy in HSE06, which misses our bar of 0.8 eV, and 9 to 11% less in DD-PBE0 and HISS. With no bar set, 53 neutral vacancies' filled levels in amorphous InGaZnO₄ were compared with the mean optical depths of states in two sorts of transistor, which were put down to vacancies only by comparison with DFT. On average HSE06's were 17 and 31% too shallow, DD-PBE0's 36 and 13% too deep, and HISS's within 15%. HSE06's gap of amorphous InGaZnO₄ is 21% under measured ones, and DD-PBE0's and HISS's are 8 to 9% over.", "cell": {"atoms": "Ga36 Zn36 O90", "side_Å": 12.61, "film's_density_g/cm³": 5.17}, "site": "cell 1, site 138 (Ga2Zn2), an O that was chosen at random, apart from its cell's others", "that_O_in_the_perfect_film": {"its_metals_(and_how_many_O_each_has)": "Ga at 1.92 Å (4 O), Ga at 1.96 Å (4 O), Zn at 2.00 Å (4 O), Zn at 2.21 Å (4 O)", "Bader_charge_e": -1.32, "electron's_potential_energy_over_the_mean_at_O_eV": -0.34, "atoms_within_3.5_Å_xyz": "O 0.00 0.00 0.00; Ga 0.65 1.45 -1.08; Ga -1.58 0.54 1.01; Zn -1.11 -1.00 -1.33; Zn 0.52 -1.09 1.85; O -2.69 0.09 -0.34; O 2.03 1.88 0.05; O -1.28 -0.54 2.47; O -0.72 2.55 -1.52; O -1.36 -2.70 -0.48; Zn 3.01 0.20 0.71; O -1.47 2.24 1.60; O 1.06 0.94 -2.83; O 2.10 -0.13 2.45; O 1.03 -2.93 1.52"}, "cell's_gap_eV": {"r²SCAN": 1.7, "HSE06": 2.92, "DD-PBE0": 4.19, "HISS": 3.87, "HSE06, relaxed": 2.95}, "calculated_static_permittivity_in_the_correction": 10.8, "charges": [{"charge": "+2", "starting_structures": "28, of which 3 went to another place or bonding", "film's_change": {"furthest_move": "Zn by 1.41 Å", "move_over_0.5_Å": "1 Zn, 2 Ga and 2 O", "bonds_broken": "1 Zn–O", "bonds_made": "1 Ga–O and 1 Zn–O"}, "atoms_within_3.5_Å_xyz": "Ga -2.08 0.57 1.30; Zn 0.43 -1.24 2.26; O 1.88 1.93 0.03; O -2.91 0.07 -0.13; O -1.36 -0.56 2.53; Zn 2.91 0.21 0.66; O -1.21 -2.71 -0.59; Zn -0.65 -1.99 -2.24; Ga 1.01 2.48 -1.48; O 2.00 -0.14 2.41; O -1.49 2.21 1.65; O -0.79 2.58 -1.62; O 1.01 -2.93 1.56", "formation_energy_eV": {"r²SCAN": 4.81, "HSE06": 5.21, "DD-PBE0": 6.35, "HISS": 6.36, "HSE06, relaxed": 5.24}, "of_which_the_images'_correction_in_r²SCAN_eV": 0.53, "a_lower_form_one_hop_away": {"hop": "the vacancy moves", "barrier_in_r²SCAN_eV": 0.66, "formation_energy_eV": {"r²SCAN": 4.25, "HSE06": 4.6, "DD-PBE0": 5.74, "HISS": 5.68, "HSE06, relaxed": 4.62}}}, {"charge": "+1", "starting_structures": "5, of which 2 gave electrons to the conduction band", "trapped_electrons": {"of_the_highest_filled_level": "Ga with 3 O has 22% (and gains 0.39 e), Zn with 3 O has 17% (and gains 0.17 e), Zn with 3 O has 8% (and gains 0.10 e)", "closest_of_those_metals": "Ga–Zn at 2.77 Å, against 2.84 in the perfect film"}, "film's_change": {"furthest_move": "Ga by 1.15 Å", "move_over_0.5_Å": "1 Ga and 2 O", "bonds_made": "1 Ga–O"}, "trapped_electrons'_Kohn–Sham_level_eV": {"r²SCAN": -0.89, "HSE06": -1.48, "DD-PBE0": -2.57, "HISS": -2.0, "HSE06, relaxed": -1.48}, "formation_energy_eV": {"r²SCAN": 4.98, "HSE06": 5.14, "DD-PBE0": 5.78, "HISS": 6.01, "HSE06, relaxed": 5.16}, "of_which_the_images'_correction_in_r²SCAN_eV": 0.14}, {"charge": "0", "starting_structures": "37, of which 4 gave electrons to the conduction band", "trapped_electrons": {"of_the_highest_filled_level": "Zn with 3 O has 15% (and gains 0.41 e), Ga with 3 O has 14% (and gains 0.57 e), Ga with 3 O has 8% (and gains 0.31 e)", "closest_of_those_metals": "Zn–Ga at 2.57 Å, against 3.03 in the perfect film"}, "film's_change": {"furthest_move": "Zn by 0.44 Å"}, "atoms_within_3.5_Å_xyz": "Zn -0.95 -0.83 -1.21; Ga 0.47 1.31 -1.10; Ga -1.48 0.53 0.96; O 1.87 1.76 0.06; Zn 0.53 -1.26 2.26; O -2.73 0.06 -0.26; O -1.24 -0.54 2.46; O -1.30 -2.61 -0.51; Zn 2.97 0.16 0.71; O -1.42 2.22 1.59; O -0.71 2.63 -1.52; O 2.09 -0.17 2.49; O 1.06 1.07 -2.90; O -1.23 -0.56 -3.20; O 1.04 -2.96 1.55", "trapped_electrons'_Kohn–Sham_level_eV": {"r²SCAN": -1.4, "HSE06": -2.17, "DD-PBE0": -3.3, "HISS": -2.79, "HSE06, relaxed": -2.14}, "formation_energy_eV": {"r²SCAN": 4.47, "HSE06": 4.34, "DD-PBE0": 4.48, "HISS": 4.82, "HSE06, relaxed": 4.34}}], "level_(+2/0)_from_the_conduction_edge_eV": {"r²SCAN": -0.17, "HSE06": -0.44, "DD-PBE0": -0.94, "HISS": -0.77, "HSE06, relaxed": -0.45}, "that_level_with_the_lower_forms_one_hop_away_eV": {"r²SCAN": 0.11, "HSE06": -0.13, "DD-PBE0": -0.63, "HISS": -0.43, "HSE06, relaxed": -0.14}, "stable_charge_at_the_conduction_edge,_before_any_hop": {"r²SCAN": "0", "HSE06": "0", "DD-PBE0": "0", "HISS": "0", "HSE06, relaxed": "0"}, "those_methods_agree_on_it": true, "levels_with_every_charge_at_the_chosen_site_eV": {"(+2/+1)": {"r²SCAN": 0.18, "HSE06": -0.07, "DD-PBE0": -0.57, "HISS": -0.35, "HSE06, relaxed": -0.08}, "(+1/0)": {"r²SCAN": -0.51, "HSE06": -0.8, "DD-PBE0": -1.3, "HISS": -1.19, "HSE06, relaxed": -0.82}}, "correlation_energy_U_there,_the_second_electron's_level_less_the_first's_eV": {"r²SCAN": -0.69, "HSE06": -0.73, "DD-PBE0": -0.73, "HISS": -0.85, "HSE06, relaxed": -0.74}, "notes": ["In r²SCAN, the other charge is the stable one after that hop."], "note_on_the_runs": "A run of rough relaxations has up to four, with the time of all and the steps of the longest.", "run_times": ["rough r²SCAN relaxations of a search, in our DFT code, 31 runs (161 to 162 atoms): 52 to 2,181 s each on 4 vCPUs (AMD EPYC, Intel Xeon).", "relaxations with a learned potential, and not DFT, 2 runs (161 atoms): 6 to 7 s each on one shared H100.", "r²SCAN relaxation and single point, in our DFT code, 4 runs (161 to 162 atoms): 130 to 351 s each on 8 vCPUs (AMD EPYC, Intel Xeon).", "single points in HSE06, DD-PBE0, HISS, with the search for lower states, in our DFT code, 4 runs (161 to 162 atoms): 41 to 168 s each on one H100.", "HSE06 relaxation and single point, in our DFT code, 4 runs (161 to 162 atoms): 21 to 52 s each on one H100.", "the molecule O₂ in each method, in our DFT code (2 atoms): 79 s on one H200.", "r²SCAN force constants by finite differences, in our DFT code (162 atoms): 166 s on 8 vCPUs (AMD EPYC).", "single points in r²SCAN, HSE06, DD-PBE0, HISS, with the search for lower states, in our DFT code (162 atoms): 133 s on one H100.", "single points in HSE06, with the search for lower states, in our DFT code (162 atoms): 36 s on one H100."]}